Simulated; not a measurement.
{"formula": "Ba4NiFe3O12", "space_group": "R-3m", "property": "band gap", "method": {"name": "HSE06, without phonons or spin–orbit coupling", "program": "dft", "known_error": "In our tests HSE06 and r²SCAN disagreed on which magnets are half-metals, as on Co₂MnSi and Co₂FeSi, and we have no test of one spin's gap against measurement."}, "notes": ["HSE06 exaggerates a metal's splitting of the spins, and can make a half-metal of one that really has no such gap, or no moments.", "The calculation keeps the crystal's symmetry, so it could miss a gap that needs orbitals or charges to order, or atoms to pair.", "The remaining notes are on the crystal's structure and ground state.", "r²SCAN+U can choose the wrong magnetic order, or give one to a crystal that really has none."], "caution": "The crystal's structure or ground state is in some doubt; see the notes after the results.", "values": {"band_gap_eV": 0.0, "gap_of_one_spin_eV": 2.49, "sizes_of_the_largest_moments_within_atomic_spheres_μB": {"Fe": 3.84}}, "structure": {"cell": {"a": 5.666, "c": 27.812}, "sites": [["Ba", "6c", 0, 0, 0.2123], ["Ba", "6c", 0, 0, 0.372], ["Ni", "3a", 0, 0, 0], ["Fe", "3b", 0, 0, 0.5], ["Fe", "6c", 0, 0, 0.0904], ["O", "18h", 0.1473, 0.8527, 0.9574], ["O", "18h", 0.1653, 0.8347, 0.1263]], "relaxed_in": "r²SCAN+U (U = 2.4 eV on Ni and 2.5 eV on Fe)", "starting_structure": "a calculated one from the Open Quantum Materials Database"}, "ground_state": {"method": "r²SCAN+U", "program": "dft", "energy_above_hull_meV_per_atom": 9, "band_gap_eV": 0.0, "magnetic_order": "ferromagnetic", "kind_of_order_is_decided_in_this_method": false}, "notes_on_the_results": {"notes": ["The valence and conduction bands overlap, by at least 0.37 eV.", "It is a half-metal in HSE06: the minority spin has a gap of 2.49 eV, with the Fermi level about 1.3 eV above the gap's lower edge.", "In r²SCAN+U it is a half-metal too.", "The remaining notes are on the crystal's structure and ground state.", "The magnetic order is undecided, since the lowest states are too close to rank with confidence.", "The Fe ions lie on a symmetry axis and, by a rough count from the net moment, may have their d level partly filled, and no run started from a Jahn–Teller distortion that alternates from ion to ion. So r²SCAN+U could have missed a gap that needs such a distortion, or an order of the orbitals or charges.", "The crystal comes out as a metal with its U, which suits insulators: a U favours moments, and an order of charges or orbitals that would open a gap can be missed."]}, "run_times": {"this_property": ["HSE06 single point with band energies, 2 runs (20 atoms, 64 k-points, bands at 6 k-points, spin-polarised): 1.9 min each on 16 vCPUs (AMD EPYC).", "PBEsol+U single point, 6 runs (20 atoms, 16 k-points, spin-polarised): 7 to 19 s each on 4 vCPUs (AMD EPYC), summing to 86 s.", "PBEsol+U search for the lowest filling of the orbitals (20 atoms, 16 k-points, spin-polarised, light settings): 2.4 min on 4 vCPUs (AMD EPYC).", "Together these used 75 vCPU-minutes."]}}